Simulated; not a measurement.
{"series": "Interstitials at the 30° Shockley partial (Ga core) in GaSb", "what_changes": "the defect", "about": "These values are gathered from the members' own records, and the series may have further members that aren't given here. A pair of members is compared in the methods that have both. The methods disagree on it if two put it in opposite orders, each by more than any stated margin, and it's otherwise too close to tell if one is within that margin. Signs are counted likewise. A percentage is null where the mean size is within the margin. Agreement between methods doesn't show that they're right.", "quantities": [{"quantity": "the binding energy at the best place found, with the Fermi level at mid-gap unless a note says otherwise, in eV (positive for attraction)", "methods_and_checks": ["Plane-wave PAW DFT, on periodic arrays of dislocations 1 to 4 nm apart. r²SCAN relaxed the structures, and the other methods are single points. This kind of calculation missed its small check against measurements. In Si, r²SCAN binds neutral O 44% and neutral B 90% more strongly than measured, and neutral Au 53% more weakly, though measurements average over sites. A weaker check of sites, mostly against images of nitride alloys, passed with 9 of 10: in eight cases in GaN, AlN and diamond (four from one experiment) r²SCAN puts the solute on the observed side of the core, as its size alone would, and in GaN it picks the dislocation that gathers more Al, but not the one that gathers more Mg. Binding energies in other hosts, and the charge levels, are unchecked."], "members": [{"member": "H", "note": "Its charge is +1 at the core and +1 in the perfect crystal. Its record lists doubts.", "r²SCAN": 1.31, "HSE06": 1.33, "dielectric-dependent r²SCAN hybrid": 1.35}, {"member": "Li", "note": "Its charge is +1 at the core and +1 in the perfect crystal. Its record lists doubts.", "r²SCAN": 0.48, "HSE06": 0.48, "dielectric-dependent r²SCAN hybrid": 0.5}, {"member": "Be", "note": "Its record lists doubts.", "r²SCAN": 0.75, "HSE06": 0.82, "dielectric-dependent r²SCAN hybrid": 0.77}, {"member": "O", "note": "Its record lists doubts.", "r²SCAN": 1.06, "HSE06": 1.06, "dielectric-dependent r²SCAN hybrid": 1.09}, {"member": "F", "note": "Its charge is +1 at the core and −1 in the perfect crystal. Its record lists doubts.", "r²SCAN": 1.28, "HSE06": 1.38, "dielectric-dependent r²SCAN hybrid": 1.34}, {"member": "Ni", "note": "Its charge is +1 at the core and 0 in the perfect crystal. Its record lists doubts.", "r²SCAN": 0.35, "HSE06": 0.47, "dielectric-dependent r²SCAN hybrid": 0.39}, {"member": "Cu", "note": "Its charge is +1 at the core and +1 in the perfect crystal. Its record lists doubts.", "r²SCAN": 0.49, "HSE06": 0.46, "dielectric-dependent r²SCAN hybrid": 0.49}, {"member": "Zn", "note": "Its record lists doubts.", "r²SCAN": 0.76, "HSE06": 0.81, "dielectric-dependent r²SCAN hybrid": 0.78}], "agreement": {"margin": 0.03, "all methods": {"on_each_member's_sign": {"agree": 8, "disagree": 0}, "on_each_pair's_order": {"agree": 23, "disagree": 0, "too_close_to_tell": 5}}, "HSE06 against r²SCAN": {"on_each_member's_sign": {"agree": 8, "disagree": 0}, "on_each_pair's_order": {"agree": 23, "disagree": 0, "too_close_to_tell": 5}, "mean_difference": 0.0412, "mean_absolute_difference_as_percent_of_the_mean_size": 6.0, "mean_absolute_difference_in_changes_between_members_as_percent_of_their_mean_size": 14.4}, "dielectric-dependent r²SCAN hybrid against r²SCAN": {"on_each_member's_sign": {"agree": 8, "disagree": 0}, "on_each_pair's_order": {"agree": 25, "disagree": 0, "too_close_to_tell": 3}, "mean_difference": 0.0288, "mean_absolute_difference_as_percent_of_the_mean_size": 3.5, "mean_absolute_difference_in_changes_between_members_as_percent_of_their_mean_size": 4.7}}}]}